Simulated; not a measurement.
{"formula": "Ag2MnGeS4", "space_group": "Pna2_1", "property": "relaxed structure and formation energy", "method": {"name": "r²SCAN", "program": "dft", "known_error": "On compounds other than oxides and halides in our tests, it missed measured formation enthalpies by 0.06 eV per atom and volumes by 1.6% on average. Its competing phases and elements may have used any of our builds. Put on one zero, their energies agreed within 0.13 meV per atom in nine of ten, but about one magnetic run in fifty ended in another state."}, "notes": ["A learned potential took the relaxation's first steps, and DFT finished it. No distortion of lower symmetry was looked for, except any that an order of spins or orbitals brings, so the crystal may be unstable against one.", "The hull is built from a list of measured and predicted phases of these elements, in the same method. Most of those were relaxed by a learned potential and then loosely by DFT, which in a few left the potential's cell as it was.", "In our tests the cohesive energies of 22 transition metals missed by 0.4 eV per atom on average, and a compound carries its elements' errors in proportion.", "A label such as Ag1 counts that element's sites, in the structure's order.", "Our list of phases has no other structure of this formula, so none was compared.", "r²SCAN can choose the wrong magnetic order, or give one to a crystal that really has none."], "caution": "Some of these results are doubtful; see the notes after them.", "structure": {"cell": {"a": 13.54, "b": 7.969, "c": 6.56}, "sites": [["Ag", "4a", 0.0746, 0.2415, 0], ["Ag", "4a", 0.1601, 0.9904, 0.4867], ["Mn", "4a", 0.1613, 0.4852, 0.4991], ["Ge", "4a", 0.0901, 0.737, 0.0037], ["S", "4a", 0.0659, 0.2468, 0.6117], ["S", "4a", 0.0962, 0.7295, 0.6641], ["S", "4a", 0.1635, 0.5104, 0.1314], ["S", "4a", 0.1668, 0.9713, 0.1046]], "relaxed_in": "r²SCAN", "before_relaxation": {"source": "a guess, made by putting other elements into another crystal's structure, and relaxing or resizing it with learned potentials", "space_group": "Pna2_1", "cell": {"a": 13.585, "b": 8.022, "c": 6.555}, "sites": [["Ag", "4a", 0.0749, 0.2416, 0], ["Ag", "4a", 0.1599, 0.9924, 0.4862], ["Mn", "4a", 0.1615, 0.4849, 0.4985], ["Ge", "4a", 0.0901, 0.7371, 0.0011], ["S", "4a", 0.0657, 0.2472, 0.6097], ["S", "4a", 0.0965, 0.7302, 0.6606], ["S", "4a", 0.1634, 0.5109, 0.128], ["S", "4a", 0.1664, 0.9709, 0.1028]]}}, "values": {"formation_energy_eV_per_atom": -0.521, "energy_above_hull_meV_per_atom": 0, "cohesive_energy_eV_per_atom": 3.6, "band_gap_eV": 1.52, "gap_is_direct": true, "least_direct_gap_eV": 1.52, "density_g_per_cm3": 4.42, "volume_Å3_per_atom": 22.12, "magnetic_order": "antiferromagnetic", "kind_of_order_is_decided_in_this_method": true, "net_moment_μB_per_formula_unit": 0.0, "dimensions_of_bonding": 3, "is_polar": true, "nearest_neighbours_Å": {"Ge–S": 2.23, "Mn–S": 2.4, "Ag–S": 2.51}, "neighbours": {"Ag1": "4 S at 2.55 to 2.60 Å [AgS₄ tetrahedron, angles 102 to 114°]", "Ag2": "4 S at 2.51 to 2.58 Å [AgS₄ tetrahedron, angles 101 to 115°]", "Mn": "4 S at 2.40 to 2.43 Å [MnS₄ tetrahedron, angles 105 to 113°]", "Ge": "4 S (3 at 2.23 and 1 at 2.24 Å) [GeS₄ tetrahedron]", "S1, S2, S3 and S4": "1 Ge at 2.23 to 2.24 Å, 1 Mn at 2.40 to 2.43 Å and 2 Ag at 2.51 to 2.60 Å"}, "shortest_distances_of_other_pairs_Å": {"Ag–Ag": 3.68, "Mn–Ge": 3.84, "Ag–Mn": 3.87, "Ag–Ge": 3.88}, "lowest_mixture_of_other_formulas": [{"formula": "Ag4MnGe2S7", "space_group": "Cc", "share_of_atoms": 0.875, "formation_energy_eV_per_atom": -0.425, "structure_is_by_analogy": true}, {"formula": "MnS", "space_group": "F-43m", "share_of_atoms": 0.125, "formation_energy_eV_per_atom": -1.12, "structure_is_from": "the Materials Project"}], "energy_above_that_mixture_meV_per_atom": -9}, "notes_on_the_results": {"notes": ["Through its 4 S, each Ag shares corners with 4 Ag (Ag–S–Ag 92 to 107°), 4 Mn and 4 Ge. Through its 4 S, Mn shares corners with 8 Ag and 4 Ge. Through its 4 S, Ge shares corners with 8 Ag and 4 Mn.", "The formation energy is relative to fcc Ag, antiferromagnetic δ-Mn (lower in r²SCAN than its usual form), diamond Ge and orthorhombic S₈.", "The MnS in the mixture lies 45 meV per atom below its usual form, which is in space group Fm-3m (COD 9008675).", "The relaxed crystal is itself among the listed phases, one built by analogy with a form of Li₂MnGeS₄.", "The band gap is direct, at Γ.", "Without a U, the gap in r²SCAN of a compound with moments on an open d shell can be several times too narrow."]}, "run_times": {"relaxation_and_ground_state": ["The learned potential PET-OMat, first guess at the structure, which DFT may not use (32 atoms): 8 s on 4 vCPUs (Intel Xeon).", "r²SCAN single point, 13 runs (spin-polarised): from 14 s (32 atoms, 16 k-points, light settings) to 52 s (32 atoms, 60 k-points) on 16 vCPUs (AMD EPYC), summing to 5.6 min.", "r²SCAN single point (32 atoms, 12 k-points, spin-polarised, light settings): 34 s on 4 vCPUs (AMD EPYC).", "r²SCAN relaxation (32 atoms, 18 k-points, spin-polarised, 5 steps): 37 s on 16 vCPUs (AMD EPYC).", "r²SCAN single point with band energies, 2 runs (32 atoms, 60 k-points, spin-polarised): 48 s (bands at 5 k-points) and 89 s (bands at 44 k-points) on 16 vCPUs (AMD EPYC).", "Together these used 2.3 vCPU-hours."]}}